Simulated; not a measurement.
{"formula": "FrNaTe", "space_group": "P4/nmm", "property": "refractive index and optical absorption", "method": {"name": "r²SCAN with spin–orbit coupling, by independent particles, with the shift that would give HSE06's gap without the coupling, and without excitons, local fields or phonons", "program": "dft", "known_error": "In our tests it missed 15 measured gaps of compounds of Tl, Pb or Bi by 0.4 eV on average, mostly too low, and eight refractive indices were 4% too high."}, "notes": ["Each transition is smeared by 0.1 eV, which limits how well an onset is placed.", "The onsets share the error of HSE06's gap. In our tests on 150 semiconductors to which it gave 1 to 4 eV, HSE06 missed the measured gap by 0.3 eV on average, and was up to about 1 eV too narrow in ionic ones.", "The remaining notes are on the crystal's structure and ground state.", "Nearly all the compounds of Fr from which the hull is built are copies of like elements' compounds, so a missing competing phase is likelier than usual.", "The gap in r²SCAN+rVV10 is typically 20 to 30% too narrow, by our tests.", "With spin–orbit coupling a gap in r²SCAN+rVV10 is usually too narrow, so it needn't be nearer the real one than the gap without."], "values": {"refractive_index_at_long_wavelengths": 2.12, "electronic_permittivity": 4.48, "refractive_index_at_589_nm": 2.29, "refractive_index_at_589_nm_by_polarisation": {"across c": 2.29, "along c": 2.3}, "birefringence_at_long_wavelengths": 0.01, "birefringence_at_589_nm": 0.004, "abbe_number": null, "onset_of_direct_absorption_at_1_per_μm_eV": 2.42, "onset_above_band_gap_eV": 0.22, "onset_of_direct_absorption_at_10_per_μm_eV": 3.45, "direct_absorption_at_589_nm_per_μm": 0, "efficiency_of_an_ideal_solar_cell_0.5_μm_thick_by_direct_absorption_percent": 12.7}, "structure": {"origin_choice": 2, "cell": {"a": 5.313, "c": 8.64}, "sites": [["Fr", "2c", 0.25, 0.25, 0.3477], ["Na", "2a", 0.75, 0.25, 0], ["Te", "2c", 0.25, 0.25, 0.8049]], "relaxed_in": "r²SCAN+rVV10", "starting_structure": "a guess, made by putting other elements into another crystal's structure, with its cell estimated from like compounds, by learned potentials and a fit to DFT's volumes"}, "ground_state": {"method": "r²SCAN+rVV10", "program": "dft", "energy_above_hull_meV_per_atom": 0, "magnetic_order": "none"}, "notes_on_the_results": {"notes": ["Every transition is moved up by 0.21 eV, which without the coupling would make the least direct gap 2.59 eV, as in HSE06. The coupling narrows r²SCAN's least direct gap by 0.25 eV, to 2.13 eV, which the shift makes 2.33 eV. It narrows r²SCAN's band gap by 0.27 eV, and the same change turns the 2.48 eV in HSE06 into 2.20 eV.", "Some polarisation reaches 1 per μm at 2.39 eV, and at 2.48 eV all of them do, a spread of 0.09 eV. By axis, it is first reached at 2.39 eV across c and 2.48 eV along c.", "Up to 9 eV, the mean ε₂, smoothed by 0.1 eV, has a peak of 7.5 at 5.1 eV.", "The mean index rises by 0.1885 from 656 to 486 nm, for an Abbe number of 6.9, which doesn't count, since the crystal absorbs at or near those wavelengths.", "Sunlight (AM1.5G) offers 10.6 mA/cm² above the band gap of 2.20 eV, of which a film 500 nm thick on a mirror, with no reflection at its front, absorbs 7.3 by direct transitions. With only the radiative loss of a perfect absorber with that gap, a film's efficiency would be 12.7%.", "Without the coupling, by the same functional and shift, absorption would reach 1 per μm at 2.63 eV, which is 0.15 eV above its band gap of 2.48 eV; the spread between polarisations would be 0.14 eV; the index at 589 nm would be 2.26; a film's efficiency would be 9.3%."]}, "run_times": {"this_property": ["r²SCAN single point, 2 runs (6 atoms): 8 s (36 k-points) and 16 s (150 k-points) on 4 vCPUs (Intel Xeon).", "r²SCAN single point with band energies, 2 runs (6 atoms, 36 k-points): 18 s (bands at 12 k-points) and 19 s (bands at 46 k-points) on 4 vCPUs (Intel Xeon).", "HSE06 single point with band energies (6 atoms, 75 k-points, bands at 5 k-points): 17 s on 16 vCPUs (Intel Xeon).", "r²SCAN+SOC single point with band energies (6 atoms, 36 k-points, with a search for the band edges over many further k-points): 55 s on 16 vCPUs (Intel Xeon).", "r²SCAN+SOC single point with independent-particle optics (6 atoms, 75 k-points, 9,375-point k-mesh for the optics, 84 empty bands): 29 min on 32 vCPUs (Intel Xeon).", "r²SCAN single point with independent-particle optics (6 atoms, 75 k-points, 9,375-point k-mesh for the optics, 42 empty bands): 4.2 min on 16 vCPUs (Intel Xeon).", "r²SCAN single point with independent-particle optics (6 atoms, 64 k-points, 42 empty bands, k·p interpolation between the k-points): 3.6 min on 4 vCPUs (Intel Xeon).", "Together these used 17 vCPU-hours."]}}